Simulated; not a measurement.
{"formula": "Mg2RhIr", "space_group": "Fm-3m", "property": "orbital make-up of the electronic states", "method": {"name": "r²SCAN, with Löwdin's projections of the states", "program": "our DFT code", "known_error": "In our tests on 61 crystals, our DFT code and VASP agreed within 0.05 eV on a centre and 1 point on a share nine times in ten, but another choice of orbitals often changes a share by 10 to 60% of itself, and typically moves a centre by 0.1 eV, or by 0.3 for an early metal's d and 0.7 for a metal's p."}, "notes": ["Our DFT code projects the states on free atoms' orbitals, made orthogonal by Löwdin's method, and our own script averages over energy, so counts and shares are approximate.", "A shell's centre is the mean energy of the middle 80% of its filled states, over all its element's atoms, and its marks are the means around their 10% and 90% points. Its count includes its share of the bonds, so a formally empty shell has one too.", "Energies are from the Fermi level, and states are counted down to −12 eV. A shell may have gaps between its marks, so its centre is a mean and needn't be a level. Weight in a distant band can pull a mark far out, and the centre too.", "Densities of states are of both spins, and are converged to about 5%, except beside narrow peaks and in dips. Those at the Fermi level are averaged over about 0.1 eV, so beside a steep edge they take in its tail.", "The rest of the states lies in shells that aren't named, such as most elements' outer s, or in no orbital, as between the atoms. Most metals' empty p shells aren't projected on, so their neighbours' counts and shares take in part of that weight.", "These states are calculated without spin–orbit coupling, which would split Ir 5d."], "structure": {"cell": {"a": 6.182}, "sites": [["Mg", "8c", 0.25, 0.25, 0.25], ["Rh", "4a", 0, 0, 0], ["Ir", "4b", 0.5, 0.5, 0.5]], "relaxed_in": "r²SCAN", "starting_structure": "a calculated one from the Alexandria database"}, "values": {"filled_shells": {"Rh 4d": {"electrons_per_atom": 8.8, "centre_eV": -1.75, "lower_mark_eV": -3.5, "upper_mark_eV": -0.5}, "Ir 5d": {"electrons_per_atom": 8.6, "centre_eV": -1.85, "lower_mark_eV": -3.5, "upper_mark_eV": -0.5}}, "states_at_the_fermi_level_per_eV_per_atom": 0.56, "mean_states_per_eV_per_atom_in_ranges_from_the_fermi_level": {"−1.5 to 0 eV": 1.47, "−0.3 to 0 eV": 0.98, "0 to 0.3 eV": 0.41, "0 to 1.5 eV": 0.27}, "shares_at_the_fermi_level_percent": {"Ir 5d": 36, "Rh 4d": 35, "the rest": 29}, "states_at_the_fermi_level_per_eV_per_atom_of_its_element": {"Rh 4d": 0.79, "Ir 5d": 0.8}}, "ground_state": {"method": "r²SCAN", "program": "our DFT code", "energy_above_hull_meV_per_atom": 52, "magnetic_order": "none"}, "notes_on_the_results": {"notes": ["Within 1.5 eV of the Fermi level the density of states, per eV and atom and averaged over about 0.1 eV, is highest (2.19) at −0.90 eV. It stays above half of that from −1.73 to −0.18 eV, which reaches beyond those 1.5 eV. Within 1.5 eV of the Fermi level it is lowest (0.12) at +1.35 eV."]}, "run_times": {"this_property": ["Our DFT code, r²SCAN single point with density of states (4 atoms, 10×10×10 k-mesh, 18×18×18 k-mesh for the density of states): 10 s on 4 vCPUs (Intel Xeon)."]}}